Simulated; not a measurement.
{"formula": "PaOsPO", "space_group": "P4/nmm", "property": "spin–orbit splittings at the band edges", "method": {"name": "r²SCAN with spin–orbit coupling", "program": "dft", "known_error": "In our tests on 11 semiconductors with no atom heavier than tellurium, r²SCAN's split-off energies were typically 5% under the measured ones (in Carrier and Wei, arXiv:cond-mat/0403409), while its gaps are usually too narrow, and its spin splittings have had only one test against measurement (Sakano et al., arXiv:1205.3005)."}, "notes": ["The bands, and so the gap, were made self-consistent with spin–orbit coupling, with no atom moved.", "The remaining notes are on the crystal's structure and ground state.", "Few compounds of Pa have been made, so a missing competing phase is likelier than usual."], "caution": "The crystal's structure or ground state is in some doubt; see the notes after the results.", "structure": {"origin_choice": 2, "cell": {"a": 3.966, "c": 7.681}, "sites": [["Pa", "2c", 0.25, 0.25, 0.3301], ["Os", "2a", 0.75, 0.25, 0], ["P", "2c", 0.25, 0.25, 0.8384], ["O", "2b", 0.75, 0.25, 0.5]], "relaxed_in": "r²SCAN", "starting_structure": "a calculated one from the Alexandria database"}, "values": {"r²SCAN_gap_without_the_coupling_eV": 0.06, "r²SCAN_gap_with_the_coupling_eV": 0.0}, "ground_state": {"method": "r²SCAN", "program": "dft", "energy_above_hull_meV_per_atom": 0, "magnetic_order": "none"}, "notes_on_the_results": {"notes": ["With the coupling any gap is under 0.05 eV in this functional, so there are no band edges to tell of.", "HSE06 with the coupling keeps a gap, of 0.35 eV.", "The remaining notes are on the crystal's structure and ground state.", "In r²SCAN, a gap as narrow as this crystal's is often half the real one, or less.", "Spin–orbit coupling takes the ground state's density of states at the Fermi level from 0.00 to 0.08 per eV per atom."]}, "run_times": {"this_property": ["r²SCAN+SOC single point with band energies (8 atoms, 216 k-points, with a search for the band edges over many further k-points): 11 s on 16 vCPUs (Intel Xeon)."]}}